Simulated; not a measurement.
{"material": "amorphous SiO₂/largely crystalline HfO₂ with an oxide layer of 50% In and 50% Nb, at 10.9×10¹⁴ cations/cm²", "family": "thinner and thicker dipole layers between amorphous silica and largely crystalline hafnia", "design": {"dopant": "Nb", "codopant": "In", "share": 50, "cations": 12}, "added_cations_1e14_per_cm2": {"In": 5.44, "Nb": 5.44}, "method": "Learned potentials made this structure. NEP89 quenched the two films, and PET-MAD relaxed them, and then, with every mass set to 25 u, melted the middle of the stack at 5000 K, held it at 3200 K for 4.5 ps, cooled it to 1400 K in 9 ps and then to 100 K, and relaxed it. r²SCAN at 500 eV (PAW, Γ point, dipole correction) then relaxed it for up to 12 steps, towards 0.12 eV/Å. Atoms tagged 0 stayed where the potentials put them, and those tagged 2 moved as one body. The undoped stacks' and crystalline oxides' values were calculated beforehand in the DFT code, with the same PAW files. A threshold shift is the vacuum step of a blank, which is the same stack with a layer of HfO₂, less this stack's. The blank's layer has as many cations as this one. What HSE06 adds to the blank is taken from a blank with eight. No cell was tested for whether bonds still join the silica to the hafnia.", "check_against_measurements": "At this dose the method failed its check. With La, Al and Y, mean shifts from the blank were 0.37 V off, where predicting no shift gives 0.29, though the three came out in the measured order. From the stack with no layer, which wasn't the check's zero, they were 0.20 V off. The measured values were interpolated or scaled from other doses, and the other elements and quantities are unchecked at this one. No measured shift was compared for In. No measured shift was compared for Nb.", "limits": "There is no silicon channel, gate metal or fixed charge, and the layer was put at the interface by hand. The potentials have no explicit long-range electrostatics. PET-MAD's energies favour large dipoles more than r²SCAN's do, so it probably exaggerates differences between layers. The slab's free faces can set its gap. The melt's height is fixed by an assumed volume for each oxide, which the added thickness mostly repeats.", "note": "This is one small glass. Its step scatters from glass to glass by 0.6 to 1.2 V, depending on the layer, so only the mean of many is a prediction. A state's shares are as the DFT code divides it among the atoms, and another division would give other shares.", "zero_of_the_shifts": "The blank only adds HfO₂ to HfO₂, which should shift nothing, yet its vacuum step lies 0.41 ± 0.05 V from that of the stack with no layer, for an unknown cause. So the zero of these shifts is unsure by about that much, and those from the blank were mostly more negative than the measured ones. This layer's mean shift is negative from the blank and positive from the stack with no layer, so the calculation doesn't show which way it moves a threshold.", "threshold_shift_of_all_cells_V": {"mean": -0.185, "standard_error": 0.071, "cells": 127, "mean_from_the_stack_with_no_layer": 0.226}, "r2SCAN": {"vacuum_step_hafnia_less_silica_eV": -1.288, "slab_gap_eV": 2.616, "highest_filled_state_shares": {"Si": 0.0, "O": 0.94, "Hf": 0.02, "Nb": 0.01, "In": 0.03}, "lowest_empty_state_shares": {"Si": 0.0, "O": 0.32, "Hf": 0.02, "Nb": 0.59, "In": 0.07}, "threshold_shift_V": -0.564, "largest_force_left_eV_per_angstrom": 0.065, "dopants": {"In": {"effective_coordination_number": 5.2, "oxygen_bond_angstrom": 2.14, "share_of_its_oxygens_on_Si": 0.27, "share_of_its_oxygens_on_Hf": 0.5}, "Nb": {"effective_coordination_number": 4.61, "oxygen_bond_angstrom": 1.916, "share_of_its_oxygens_on_Si": 0.27, "share_of_its_oxygens_on_Hf": 0.31}}, "Si_O_Si_bridges": 40, "oxygens_on_one_Si": 16, "O_O_bonds": 0}, "structure_from_the_learned_potentials": {"cell_angstrom": [10.5, 10.5, 31.0], "elements": "Si O O O O O O Si O Si O O Si O Si Si O O O O O O O Si O Si Si Si O Si O O Si O Si O O O Si Si O O O O O O Si Si O O O O O O Si Si O O O O O Si Si O O O O Si O Si O Si Hf O O Hf O O Hf Hf Hf O O Hf O O Hf O O O O O O Hf Hf O O Hf O O O O O O O O Hf O O Hf O O Hf Hf O O Hf O O O O O O Hf O Hf O O O Hf O O O Hf Hf Hf Hf O O O O O Hf Hf Nb In In O O Nb O O O Nb O O In In O O O O O Nb O O O Nb O O O O Nb O In O O O In O", "tags": "111010101010111010011001010101100011111010010110000111001101001101000001211112221112221121212212111211121112221221221211222121111212212121212222111111111111111111111111111111111111", "positions_angstrom": [[4.955, 0.242, 15.459], [2.658, 9.022, 12.115], [9.638, 6.449, 12.967], [4.388, 4.452, 6.258], [0.827, 0.995, 14.671], [7.135, 4.186, 6.191], [2.516, 3.209, 11.743], [8.097, 5.47, 6.567], [5.137, 3.454, 11.462], [2.338, 1.19, 6.002], [6.394, 1.337, 10.009], [5.652, 2.505, 7.636], [5.963, 7.89, 9.74], [6.962, 6.638, 10.045], [9.445, 8.048, 12.882], [0.326, 8.301, 8.628], [4.84, 9.654, 14.249], [5.387, 7.601, 8.236], [7.51, 8.94, 7.169], [7.465, 2.267, 12.172], [0.635, 4.551, 13.836], [2.685, 3.723, 7.97], [7.8, 0.941, 7.76], [0.937, 3.085, 11.289], [9.202, 10.196, 5.614], [6.71, 3.668, 11.829], [0.176, 9.542, 5.945], [0.444, 5.525, 12.558], [9.549, 5.746, 5.866], [3.86, 2.464, 11.212], [8.205, 8.343, 11.886], [5.148, 8.707, 5.974], [6.307, 1.23, 8.407], [0.181, 9.492, 7.559], [1.503, 8.148, 11.478], [1.347, 3.157, 15.955], [9.459, 8.374, 9.501], [4.908, 8.256, 10.872], [7.302, 5.247, 9.305], [5.132, 10.328, 6.23], [6.834, 4.562, 13.193], [1.743, 5.409, 6.03], [5.978, 4.854, 8.472], [0.26, 4.572, 11.247], [0.517, 6.892, 7.837], [3.574, 2.049, 9.652], [2.016, 4.369, 16.751], [0.481, 6.482, 6.263], [0.49, 7.967, 5.478], [2.345, 2.781, 5.545], [3.814, 0.568, 5.685], [8.672, 0.2, 10.824], [1.45, 8.311, 9.835], [9.01, 2.59, 15.395], [2.765, 4.144, 6.4], [6.256, 7.944, 6.905], [7.537, 4.233, 10.542], [0.958, 5.364, 17.472], [8.501, 5.274, 8.142], [0.125, 2.314, 12.479], [6.557, 0.323, 5.568], [7.849, 10.387, 6.498], [7.292, 0.913, 11.318], [1.569, 6.617, 12.065], [1.267, 0.123, 5.373], [1.002, 2.484, 9.757], [5.297, 0.058, 7.856], [2.272, 2.344, 8.716], [1.971, 1.234, 7.586], [5.749, 4.013, 7.082], [7.004, 6.656, 6.287], [8.417, 9.123, 10.454], [9.992, 2.214, 25.192], [4.587, 0.332, 21.579], [2.141, 5.737, 20.081], [8.559, 7.473, 20.267], [1.839, 9.192, 20.046], [3.594, 3.962, 25.618], [2.151, 7.461, 24.097], [4.742, 5.71, 25.185], [3.081, 3.887, 20.184], [4.352, 2.192, 19.785], [4.593, 3.965, 21.636], [9.99, 5.713, 25.2], [5.992, 5.712, 23.6], [6.034, 0.46, 25.566], [0.462, 2.211, 21.516], [1.779, 2.356, 20.043], [8.842, 7.464, 25.627], [7.099, 0.365, 21.865], [8.845, 0.47, 25.627], [4.636, 9.118, 19.505], [8.843, 3.961, 25.622], [4.74, 9.208, 25.19], [0.463, 9.3, 21.543], [0.741, 9.206, 23.615], [7.363, 8.954, 16.318], [8.441, 3.912, 20.303], [7.18, 4.08, 21.955], [0.785, 3.964, 25.565], [7.163, 7.428, 21.909], [2.669, 0.662, 18.03], [1.908, 4.003, 21.965], [3.269, 9.21, 23.803], [9.918, 7.425, 21.726], [7.468, 0.362, 18.212], [0.616, 5.71, 21.497], [8.521, 2.214, 23.803], [0.785, 0.463, 25.565], [7.407, 7.463, 24.093], [4.808, 5.094, 19.341], [3.593, 7.461, 25.617], [9.992, 9.212, 25.202], [5.807, 5.636, 21.48], [8.52, 9.215, 23.816], [3.266, 5.711, 23.802], [4.455, 9.688, 12.217], [0.748, 2.212, 23.609], [5.796, 5.39, 16.169], [9.538, 2.214, 19.873], [0.74, 5.716, 23.613], [3.272, 2.21, 23.808], [6.034, 3.968, 25.565], [5.631, 2.124, 21.47], [3.594, 0.459, 25.621], [5.724, 9.157, 21.452], [7.082, 9.06, 19.904], [8.874, 7.6, 18.097], [10.216, 10.061, 16.866], [7.408, 0.464, 24.099], [1.912, 7.476, 21.94], [8.519, 5.714, 23.812], [6.033, 7.458, 25.561], [8.363, 0.538, 20.206], [7.405, 3.964, 24.093], [3.029, 7.602, 20.106], [4.74, 2.211, 25.198], [2.797, 5.52, 15.825], [5.994, 2.218, 23.615], [7.137, 5.731, 19.887], [0.784, 7.463, 25.575], [5.995, 9.207, 23.608], [2.156, 3.961, 24.092], [2.157, 0.46, 24.094], [2.064, 7.18, 16.449], [4.1, 2.084, 17.612], [9.488, 5.623, 17.548], [4.624, 7.332, 21.384], [0.165, 8.786, 12.154], [6.163, 9.048, 18.109], [2.976, 3.81, 17.93], [9.888, 3.993, 21.725], [6.067, 7.217, 17.974], [6.928, 5.766, 14.689], [3.757, 1.303, 15.602], [2.446, 8.772, 15.654], [1.811, 0.204, 16.254], [7.059, 9.451, 14.17], [6.462, 0.864, 15.239], [9.063, 8.757, 14.322], [2.789, 7.454, 18.08], [0.174, 7.363, 16.096], [4.997, 9.995, 16.933], [9.266, 8.608, 16.476], [6.529, 7.382, 14.03], [8.453, 5.894, 15.677], [9.525, 9.286, 20.047], [6.152, 5.08, 18.061], [6.531, 10.354, 12.308], [8.014, 4.237, 18.099], [4.088, 1.069, 11.971], [1.81, 0.481, 21.972], [0.135, 2.663, 14.426], [6.985, 9.156, 9.721], [2.98, 0.486, 20.104], [9.699, 5.684, 19.843], [5.898, 3.128, 17.462], [7.074, 2.306, 20.138], [7.557, 1.916, 16.778], [9.8, 0.533, 21.758]]}, "structure_after_r2SCAN": {"cell_angstrom": [10.5, 10.5, 31.0], "elements": "Si O O O O O O Si O Si O O Si O Si Si O O O O O O O Si O Si Si Si O Si O O Si O Si O O O Si Si O O O O O O Si Si O O O O O O Si Si O O O O O Si Si O O O O Si O Si O Si Hf O O Hf O O Hf Hf Hf O O Hf O O Hf O O O O O O Hf Hf O O Hf O O O O O O O O Hf O O Hf O O Hf Hf O O Hf O O O O O O Hf O Hf O O O Hf O O O Hf Hf Hf Hf O O O O O Hf Hf Nb In In O O Nb O O O Nb O O In In O O O O O Nb O O O Nb O O O O Nb O In O O O In O", "tags": "111010101010111010011001010101100011111010010110000111001101001101000001211112221112221121212212111211121112221221221211222121111212212121212222111111111111111111111111111111111111", "positions_angstrom": [[5.135, 0.286, 15.262], [2.705, 9.065, 12.063], [9.705, 6.453, 12.827], [4.388, 4.452, 6.258], [0.907, 0.932, 14.414], [7.135, 4.186, 6.191], [2.524, 3.201, 11.697], [8.097, 5.47, 6.567], [5.16, 3.443, 11.413], [2.338, 1.19, 6.002], [6.395, 1.346, 9.997], [5.652, 2.505, 7.636], [5.98, 7.861, 9.73], [6.98, 6.615, 10.048], [9.529, 8.048, 12.76], [0.326, 8.301, 8.628], [4.974, 9.613, 14.148], [5.387, 7.601, 8.236], [7.51, 8.94, 7.169], [7.51, 2.255, 12.129], [0.723, 4.566, 13.715], [2.685, 3.723, 7.97], [7.8, 0.941, 7.76], [0.957, 3.122, 11.199], [9.202, 10.196, 5.614], [6.74, 3.633, 11.752], [0.176, 9.542, 5.945], [0.528, 5.546, 12.454], [9.549, 5.746, 5.866], [3.878, 2.454, 11.187], [8.248, 8.367, 11.832], [5.148, 8.707, 5.974], [6.307, 1.23, 8.407], [0.181, 9.492, 7.559], [1.583, 8.171, 11.404], [1.602, 3.07, 15.672], [9.46, 8.335, 9.484], [4.933, 8.21, 10.869], [7.313, 5.235, 9.288], [5.132, 10.328, 6.23], [6.897, 4.569, 13.065], [1.743, 5.409, 6.03], [5.978, 4.854, 8.472], [0.339, 4.626, 11.124], [0.517, 6.892, 7.837], [3.574, 2.028, 9.637], [2.228, 4.34, 16.411], [0.481, 6.482, 6.263], [0.49, 7.967, 5.478], [2.345, 2.781, 5.545], [3.814, 0.568, 5.685], [8.709, 0.211, 10.728], [1.501, 8.337, 9.772], [9.186, 2.624, 15.264], [2.765, 4.144, 6.4], [6.256, 7.944, 6.905], [7.576, 4.178, 10.472], [1.13, 5.332, 17.074], [8.501, 5.274, 8.142], [0.092, 2.35, 12.332], [6.557, 0.323, 5.568], [7.849, 10.387, 6.498], [7.343, 0.92, 11.257], [1.661, 6.648, 12.01], [1.267, 0.123, 5.373], [0.984, 2.48, 9.702], [5.297, 0.058, 7.856], [2.272, 2.344, 8.716], [1.971, 1.234, 7.586], [5.749, 4.013, 7.082], [7.004, 6.656, 6.287], [8.426, 9.134, 10.394], [10.152, 2.144, 24.852], [4.759, 0.282, 21.273], [2.303, 5.67, 19.748], [8.719, 7.392, 19.968], [1.987, 9.104, 19.694], [3.754, 3.893, 25.278], [2.312, 7.392, 23.757], [4.902, 5.641, 24.844], [3.252, 3.832, 19.872], [4.525, 2.129, 19.469], [4.76, 3.9, 21.324], [10.15, 5.643, 24.86], [6.152, 5.642, 23.26], [6.194, 0.391, 25.226], [0.644, 2.143, 21.173], [1.965, 2.299, 19.709], [9.002, 7.394, 25.287], [7.268, 0.294, 21.54], [9.006, 0.4, 25.286], [4.765, 9.093, 19.228], [9.003, 3.892, 25.282], [4.901, 9.139, 24.85], [0.635, 9.216, 21.204], [0.902, 9.137, 23.275], [7.512, 8.921, 16.12], [8.621, 3.829, 19.988], [7.346, 4.018, 21.618], [0.945, 3.895, 25.225], [7.324, 7.354, 21.583], [2.784, 0.635, 17.724], [2.076, 3.935, 21.631], [3.43, 9.14, 23.463], [10.088, 7.338, 21.404], [7.682, 0.311, 17.946], [0.788, 5.638, 21.16], [8.681, 2.144, 23.463], [0.946, 0.393, 25.225], [7.567, 7.394, 23.753], [4.973, 5.065, 19.065], [3.754, 7.391, 25.277], [10.153, 9.143, 24.862], [5.971, 5.572, 21.153], [8.68, 9.146, 23.476], [3.426, 5.642, 23.461], [4.51, 9.688, 12.163], [0.908, 2.142, 23.269], [5.86, 5.385, 15.929], [9.722, 2.144, 19.547], [0.9, 5.646, 23.273], [3.432, 2.14, 23.468], [6.195, 3.898, 25.225], [5.802, 2.067, 21.146], [3.754, 0.39, 25.281], [5.871, 9.098, 21.139], [7.235, 8.986, 19.598], [9.045, 7.502, 17.834], [10.413, 10.013, 16.694], [7.568, 0.394, 23.758], [2.084, 7.413, 21.598], [8.679, 5.645, 23.472], [6.194, 7.388, 25.221], [8.548, 0.472, 19.907], [7.565, 3.895, 23.753], [3.198, 7.536, 19.764], [4.901, 2.142, 24.857], [2.998, 5.476, 15.471], [6.155, 2.148, 23.274], [7.321, 5.657, 19.559], [0.944, 7.394, 25.235], [6.155, 9.138, 23.268], [2.316, 3.891, 23.752], [2.317, 0.39, 23.754], [2.244, 7.132, 16.099], [4.226, 2.057, 17.319], [9.66, 5.527, 17.247], [4.793, 7.26, 21.046], [0.224, 8.8, 12.03], [6.35, 9.02, 17.824], [3.164, 3.822, 17.626], [10.06, 3.922, 21.403], [6.207, 7.186, 17.714], [7.016, 5.799, 14.503], [3.917, 1.323, 15.314], [2.616, 8.735, 15.325], [1.958, 0.152, 15.956], [7.19, 9.432, 14.013], [6.645, 0.883, 15.027], [9.198, 8.77, 14.188], [2.966, 7.376, 17.735], [0.344, 7.374, 15.797], [5.182, 10.12, 16.77], [9.454, 8.576, 16.28], [6.596, 7.403, 13.841], [8.548, 5.931, 15.481], [9.675, 9.202, 19.745], [6.309, 5.036, 17.781], [6.585, 10.344, 12.205], [8.191, 4.127, 17.794], [4.127, 1.074, 11.958], [1.988, 0.403, 21.622], [0.264, 2.635, 14.258], [6.986, 9.142, 9.688], [3.164, 0.394, 19.766], [9.883, 5.599, 19.512], [6.026, 3.125, 17.188], [7.251, 2.238, 19.82], [7.724, 1.943, 16.603], [9.986, 0.464, 21.431]]}, "run_times": ["melt and quench of 2 cells with the learned potential PET-MAD, 64 runs (180 atoms): 2,372 to 5,645 s each on 4 vCPUs (AMD EPYC, Intel Xeon).", "r²SCAN relaxation, 128 runs (180 atoms): 135 to 1,018 s each on 16 vCPUs (AMD EPYC, Intel Xeon).", "HSE06 single point, 4 runs (180 atoms): 771 to 895 s each on 16 vCPUs (AMD EPYC)."]}